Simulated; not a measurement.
{"formula": "BaPd2O3", "space_group": "I4_1/amd", "property": "band gap under pressure", "method": {"name": "r²SCAN, from cells of slightly less and more volume with the shape and atoms relaxed, at 0 K", "program": "dft", "known_error": "In our tests of r²SCAN on nine mostly stiff crystals without moments, the gap's dE/d ln V was on average 1.0 eV from the measured one and its dE/dP 7 meV per GPa, though a soft crystal's error per GPa can be many times that."}, "notes": ["The remaining notes are on the crystal's structure and ground state.", "In our tests on compounds of Rh, Ir, Pd, Pt or Au with oxygen or a halogen, the gap in r²SCAN was typically 30 to 50% narrower than HSE06's, which may itself be too wide."], "values": {"gap_slope_with_pressure_meV_per_GPa": 35.1, "gap_slope_with_log_volume_eV": -3.61, "least_direct_gap_slope_with_log_volume_eV": -4.19, "hydrostatic_bulk_modulus_GPa": 103}, "structure": {"origin_choice": 2, "cell": {"a": 5.927, "c": 10.767}, "sites": [["Ba", "4a", 0, 0.75, 0.125], ["Pd", "8d", 0, 0, 0.5], ["O", "4b", 0, 0.25, 0.375], ["O", "8e", 0, 0.25, 0.1212]], "relaxed_in": "r²SCAN", "starting_structure": "a guess, made by putting other elements into another crystal's structure, and relaxing or resizing it with learned potentials"}, "ground_state": {"method": "r²SCAN", "program": "dft", "energy_above_hull_meV_per_atom": 9, "band_gap_eV": 1.26, "magnetic_order": "none"}, "notes_on_the_results": {"notes": ["With 2% less and more volume (steps of 0.02 in ln V), and the shape and atoms relaxed, the pressure changes by +2.14 and −1.97 GPa, which is a bulk modulus of 103 GPa. Each 1% of volume changes a by 0.46% and c by 0.08%.", "The r²SCAN gap changes by +72 meV when squeezed and by −72 meV when stretched, so dE/d ln V is −3.61 eV and dE/dP is 35.1 meV per GPa.", "The least direct gap changes by +82 meV when squeezed and by −85 meV when stretched, so its dE/d ln V is −4.19 eV and its dE/dP is 40.7 meV per GPa.", "The remaining notes are on the crystal's structure and ground state.", "The crystal's relaxation began in space group P4_12_12 with 24 atoms in the primitive cell, and ended within 0.03 Å of the higher symmetry of space group I4_1/amd."]}, "run_times": {"this_property": ["r²SCAN relaxation in a fixed cell, 5 runs (12 atoms, 200 k-points): from 6 s (1 step) to 10 s (3 steps) on 16 vCPUs (Intel Xeon), summing to 39 s.", "r²SCAN single point with band energies, 3 runs (12 atoms, 75 k-points, bands at 40 k-points): 9 to 10 s each on 4 vCPUs (AMD EPYC), summing to 28 s.", "Together these used 12 vCPU-minutes."]}}